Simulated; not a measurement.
{"formula": "LiAlSe2", "space_group": "Pna2_1", "property": "large polarons", "method": {"name": "r²SCAN, by Fröhlich's model and Feynman's solution of it, from the band masses, the Born charges and the vibrations at Γ", "program": "dft", "known_error": "In our tests on six simple semiconductors and halides, the electrons' coupling lay within 20% of the value that follows from measurements in five (listed by Devreese, arXiv:cond-mat/0004497) and was half of it in CuCl (whose measured phonon we took from memory), and holes, edges of d or f bands and compounds of Pb, Bi or Po weren't tested."}, "notes": ["Spin–orbit coupling is left out. Where an edge is made of the levels of Se, other than s levels, it can change that carrier's mass severalfold, and the other values change with the mass.", "Masses are in electron masses, at the polar phonons' energy from each band edge, and α is the Fröhlich coupling. The model leaves out short-range forces, which can trap a carrier whatever its α.", "The remaining notes are on the crystal's structure and ground state.", "The gap in r²SCAN is typically 20 to 30% too narrow, by our tests."], "values": {"electron_frohlich_coupling": 0.674, "electron_polaron_binding_meV": 33, "electron_polaron_mass_m_e": null, "hole_frohlich_coupling": 1.41, "hole_polaron_binding_meV": 70, "hole_polaron_mass_m_e": 1.7, "mean_longitudinal_polar_phonon_meV": 49}, "structure": {"cell": {"a": 6.855, "b": 8.284, "c": 6.563}, "sites": [["Li", "4a", 0.0865, 0.1221, 0], ["Al", "4a", 0.0733, 0.626, 0.0037], ["Se", "4a", 0.0644, 0.616, 0.3692], ["Se", "4a", 0.0943, 0.1369, 0.39]], "relaxed_in": "r²SCAN", "starting_structure": "a measured one from the Crystallography Open Database"}, "ground_state": {"method": "r²SCAN", "program": "dft", "energy_above_hull_meV_per_atom": 0, "magnetic_order": "none"}, "notes_on_the_results": {"notes": ["ε∞ is 4.55 and ε₀ is 6.91, and 1/ε∞ − 1/ε₀, as a mean over directions, is 0.0752. The longitudinal polar modes that screen most lie at about 49 meV.", "Electrons, at Γ: the conductivity mass is 0.25, and α uses ⟨√m⟩² = 0.28. Summed over the polar modes, α is 0.67, and with a mean phonon of 49 meV the length √(ħ/2mω) is 16.7 Å. The polaron is bound by 33.0 meV, and its mass is 0.28. Many carriers would lie further from the edge than the band was followed, so the conductivity mass and the polaron's mass are rough. By another interpolation of the bands, summed over the whole zone with any other valleys, the conductivity mass is about 0.29 instead, so the polaron's mass counts as no value.", "Holes, at Γ: the conductivity mass is 1.2, and α uses ⟨√m⟩² = 1.2. Summed over the polar modes, α is 1.41, and with a mean phonon of 49 meV the length √(ħ/2mω) is 8.0 Å. The polaron is bound by 69.8 meV, and its mass is 1.7. With the band's anisotropy, the coupling adds to the polaron's mass, to first order, as α = 1.89 would in a round band. By direction and band, the masses run from about 0.30 to 3.1 or more, so one mass stands for them only roughly.", "Each band within 0.12 eV of an edge is calculated out to 0.4 Å⁻¹ from it, and interpolated smoothly between the calculated directions. The conductivity mass is from the carriers' mean squared speed in those bands, by Boltzmann's weights. Their kT is set to two fifths of the phonons' energy, so that a parabolic band's current would be carried at that energy.", "For the coupling and the range of masses, a band is taken as a parabola in each direction, which understates α and the polaron's mass where it flattens further out. Where it doesn't reach the phonons' energy, the parabola is fitted where it comes nearest to that, and is rough. In the coupling, a split-off band counts by its Boltzmann factor at 300 K, or is left out if it's over 0.04 eV away and flat in some direction. A polaron's mass is the conductivity mass times the factor that Feynman's whole solution gives for the ellipsoid that best fits its band."]}, "run_times": {"this_property": ["r²SCAN DFPT Γ-point phonons, permittivity and Born charges with their ground state (16 atoms, 36 k-points, further k-points of its own for the field's response): 59 s on 16 vCPUs (AMD EPYC).", "r²SCAN single point with band energies (16 atoms, 36 k-points, bands at 56 k-points): 15 s on 16 vCPUs (AMD EPYC).", "r²SCAN single point with band energies, 3 runs (16 atoms, 36 k-points): from 17 s (bands at 7 k-points) to 21 s (bands at 15 k-points) on 4 vCPUs (AMD EPYC), summing to 58 s.", "Together these used 24 vCPU-minutes."]}}